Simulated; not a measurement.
{"formula": "Pd21Ge8", "space_group": "I4_1/a", "property": "surface energy and work function", "of": {"face": "(1 0 0)", "terminations": ["PdGe, with 2 Pd at 0.24 Å beneath it as cut", "Ge, with Pd at 0.21 Å beneath it as cut"]}, "method": {"name": "r²SCAN on a slab", "program": "dft", "known_error": "In our r²SCAN tests, work functions were 0.2 eV too low on average and up to 0.7 (37 faces of 16 crystals), and five elements' mean surface energies within 21% of measurement; compounds' are untested."}, "notes": ["The surface stress is rough: in our test on one face of a metal, it went from 0.8 to 1.9 N/m with the mesh and the thickness.", "The cut breaks 25.7 Pd–Pd (2.71 to 3.20 Å) and 24.2 Pd–Ge (2.51 to 2.95 Å) bonds per nm², for the two new faces together.", "The slab's two sides differ, so its energy and stress are their means, and any pair of numbers is in the order of the terminations.", "The slab is bare and stoichiometric. A learned potential (PET-OMat) chose its cut and starting positions, from which r²SCAN relaxed it, with its middle held. A reconstruction may have been missed, and no other thickness was tried."], "values": {"mean_surface_energy_J_per_m2": 1.44, "work_function_eV": [4.74, 4.75], "mean_tensile_surface_stress_averaged_over_directions_N_per_m": 1.4, "outer_atoms_move_out_from_slab_middle_A": [{"Pd": -0.26, "Ge": -0.14}, {"Ge": -0.26}]}, "structure": {"origin_choice": 2, "cell": {"a": 13.143, "c": 10.067}, "sites": [["Pd", "4a", 0, 0.25, 0.125], ["Pd", "16f", 0.0143, 0.03, 0.1359], ["Pd", "16f", 0.0533, 0.3394, 0.7281], ["Pd", "16f", 0.0821, 0.3575, 0.3462], ["Pd", "16f", 0.0911, 0.0032, 0.4274], ["Pd", "16f", 0.2023, 0.4724, 0.1384], ["Ge", "16f", 0.0958, 0.3737, 0.9713], ["Ge", "16f", 0.0968, 0.0468, 0.677]], "relaxed_in": "r²SCAN", "starting_structure": "a calculated one from the Materials Project", "slab": {"atoms": 116, "thickness_A": 13.1, "surface_cell": {"a": 10.07, "b": 13.14, "gamma": 90.0}}}, "ground_state": {"method": "r²SCAN", "program": "dft", "energy_above_hull_meV_per_atom": 0, "magnetic_order": "none"}, "notes_on_the_results": {"notes": ["Another cut of this face gives 1.45 J/m², as the mean of its two sides.", "Another cut of this face gives 1.48 J/m²."]}, "run_times": {"this_property": ["The learned potential PET-OMat, first guess at the structure, which DFT may not use (58 atoms): 12 s on 4 vCPUs (AMD EPYC).", "The learned potential PET-OMat, screening and relaxations of candidate slabs, 6 runs: from 10 s (at most 112 atoms) to 6.3 min (at most 118 atoms, 1 face) on 16 vCPUs, summing to 12 min.", "r²SCAN relaxation in a fixed cell, 2 runs (116 atoms, 16 k-points, cell with vacuum, 5 steps): 12 to 13 s each on one H100 GPU.", "r²SCAN relaxation in a fixed cell, 6 runs (116 atoms, cell with vacuum): from 4.8 min (12 k-points, 5 steps) to 12 min (16 k-points, 6 steps) on 16 vCPUs, summing to 45 min.", "r²SCAN single point, 2 runs: 11 s (58 atoms, 300 k-points) and 11 s (116 atoms, 36 k-points, cell with vacuum) on one H100 GPU.", "r²SCAN single point, 9 runs: from 4.4 min (116 atoms, 30 k-points, cell with vacuum) to 26 min (116 atoms, 36 k-points, cell with vacuum) on 16 vCPUs, summing to 98 min.", "Together these used 41 vCPU-hours and 47 s of an H100.", "These runs were for 8 cuts of its faces together."]}}